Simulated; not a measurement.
{"formula": "TiCr2", "space_group": "P6_3/mmc", "property": "relaxed structure and ground state", "method": {"name": "rev-vdW-DF2", "program": "VASP 6.6.1", "in_general": "The crystal is relaxed with density functional theory in VASP, a plane-wave PAW code, using rev-vdW-DF2, a nonlocal van der Waals functional, with spin. DFT starts from a learned potential's guess (PET-MAD or PET-OMat) where that lies near the starting structure, and from the starting structure too where the guess goes far. A few collinear magnetic orders are tried wherever a moment survives, and the relaxation keeps the starting symmetry unless such an order lowers it. All this is at 0 K, for perfectly ordered crystals, without zero-point energy, spin–orbit coupling or a Hubbard U. VASP gives the energies, forces and stresses, and our own optimiser moves the atoms and the cell, with the stress corrected for the finite cutoff."}, "values": {"volume_Å3_per_atom": 13.19, "density_g_per_cm3": 6.37, "formation_energy_eV_per_atom": -0.089, "band_gap_eV": 0.0, "magnetic_order": "none"}, "structure": {"cell": {"a": 4.848, "c": 7.773}, "sites": [["Ti", "4f", "1/3", "2/3", 0.0605], ["Cr", "2a", 0, 0, 0], ["Cr", "6h", 0.8301, 0.6602, 0.25]], "relaxed_in": "rev-vdW-DF2", "starting_structure": "a measured one from the Crystallography Open Database", "before_relaxation": {"space_group": "P6_3/mmc", "cell": {"a": 4.932, "c": 8.005}, "sites": [["Ti", "4f", "1/3", "2/3", 0.0625], ["Cr", "2a", 0, 0, 0], ["Cr", "6h", 0.833, 0.666, 0.25]]}}, "measured": ["Measured at an unlisted temperature: a = 4.932 Å and c = 8.005 Å (Dopovidi Akademii Nauk Ukrains'koi RSR, Seriya A: Fiziko-Tekhnichni ta Matematichni Nauki, page 837, 1970; COD 1525361). The relaxed volume is 6.2% smaller. In the measured cell, the relaxed fractional coordinates put every atom within 0.03 Å of its measured place."], "notes_on_the_results": {"notes": ["Relaxed TiCr₂: space group P6_3/mmc, 12 atoms in the primitive cell, 13.19 Å³ per atom, 6.37 g/cm³", "Neighbours: Ti has 12 Cr (3 at 2.78 and 9 at 2.84 Å) and 4 Ti at 2.95 Å. Cr1 has 6 Cr at 2.41 Å and 6 Ti at 2.84 Å [icosahedron]. Cr2 has 6 Cr (2 at 2.38, 2 at 2.41 and 2 at 2.47 Å) and 6 Ti (2 at 2.78 and 4 at 2.84 Å) [icosahedron].", "Formation energy: −0.089 eV per atom, from ω-Ti (space group P6/mmm; rev-vdW-DF2 puts this form 11 meV per atom lower than hcp Ti) and antiferromagnetic bcc Cr (space group Im-3m).", "Magnetism: no moments. No lower state came from starting with parallel or opposed spins.", "Band gap (rev-vdW-DF2): none, so it is a metal. The density of states at the Fermi level, averaged over about 0.1 eV, is 0.60 per eV per atom."]}, "run_times": {"this_calculation": ["VASP, rev-vdW-DF2 single point, 15 runs (12 atoms): from 1.7 min (48 k-points, spin-polarised, light settings) to 7.2 min (196 k-points, spin-polarised, light settings) on 16 vCPUs, summing to 60 min.", "VASP, rev-vdW-DF2 single point, 5 runs (24 atoms, 96 k-points, spin-polarised, light settings): 14 to 27 min each on 32 vCPUs, summing to 95 min.", "The learned potential PET-OMat, finite-difference Hessian to precondition DFT's relaxation, 2 runs (12 atoms): 9 to 12 s each on 4 vCPUs (AMD EPYC).", "VASP, rev-vdW-DF2 relaxation, 2 runs (12 atoms, 3 steps): 5.7 min (144 k-points) and 9.2 min (320 k-points) on 16 vCPUs (AMD EPYC).", "VASP, rev-vdW-DF2 single point with band energies (12 atoms, 320 k-points, bands at 88 k-points): 5.3 min on 16 vCPUs (AMD EPYC).", "Together these used 72 vCPU-hours."]}}